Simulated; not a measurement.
{"formula": "Sr3AsP", "space_group": "P2_1/c", "property": "electric field gradients and quadrupole couplings", "method": {"name": "r²SCAN+rVV10", "program": "dft", "known_error": "In our tests on 74 crystals, 83 quadrupole couplings of various elements lay typically 10% from the measured ones, and within 25% four times in five, though small ones can be far off."}, "notes": ["The gradients are for atoms at rest. Vzz is the tensor's principal value of largest size. A coupling is the size of eQVzz/h, for the isotope's tabulated quadrupole moment Q (Stone, IAEA, INDC(NDS)-0833, 2021). A site's number counts its element's sites in the structure's order."], "caution": "The crystal's structure or ground state is in some doubt; see the notes after the results.", "structure": {"cell": {"a": 8.875, "b": 8.351, "c": 8.576, "beta": 98.25}, "sites": [["Sr", "4e", 0.0609, 0.009, 0.2241], ["Sr", "4e", 0.2775, 0.1129, 0.5882], ["Sr", "4e", 0.3754, 0.6969, 0.4965], ["As", "4e", 0.4166, 0.0727, 0.2639], ["P", "4e", 0.0557, 0.7196, 0.0117]], "relaxed_in": "r²SCAN+rVV10", "starting_structure": "a calculated one from the Alexandria database"}, "values": {"sites": {"Sr1": {"Vzz_1e21_V_per_m2": 8.88, "asymmetry": 0.31, "isotope": "87Sr", "quadrupole_coupling_size_MHz": 65.5, "highest_NQR_line_MHz": 10.8}, "Sr2": {"Vzz_1e21_V_per_m2": 8.14, "asymmetry": 0.66, "isotope": "87Sr", "quadrupole_coupling_size_MHz": 60.1, "highest_NQR_line_MHz": 9.64}, "Sr3": {"Vzz_1e21_V_per_m2": -4.79, "asymmetry": 0.78, "isotope": "87Sr", "quadrupole_coupling_size_MHz": 35.3, "highest_NQR_line_MHz": 5.58}, "As": {"Vzz_1e21_V_per_m2": -2.6, "asymmetry": 0.53, "Vzz_axis": "at 34° to its shortest bond (to Sr)", "isotope": "75As", "quadrupole_coupling_size_MHz": 19.6, "highest_NQR_line_MHz": 10.2}, "P": {"Vzz_1e21_V_per_m2": 2.34, "asymmetry": 0.63}}}, "ground_state": {"method": "r²SCAN+rVV10", "program": "dft", "energy_above_hull_meV_per_atom": 30, "magnetic_order": "none"}, "notes_on_the_results": {"notes": ["By Löwdin's projections, As's p orbital along the axis of Vzz holds 1.38 electrons, and the two across it 1.35 each on average. These counts move charge from anions to cations, so they compare only between sites with like neighbours, and to about 0.03 electron. In our tests an imbalance of under 0.2 electron followed the gradient poorly.", "The remaining notes are on the crystal's structure and ground state.", "At its size, the gap in r²SCAN+rVV10 is typically 20 to 40% too narrow, by our tests, and can be under half the real one."]}, "run_times": {"this_property": ["r²SCAN+rVV10 single point with electric field gradients (20 atoms, 72 k-points): 16 s on 16 vCPUs (AMD EPYC).", "r²SCAN+rVV10 single point (20 atoms, 72 k-points): 23 s on 16 vCPUs (AMD EPYC).", "Together these used 10 vCPU-minutes."]}}